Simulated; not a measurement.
{"subject": "Segregation of B in place of Si, at charge -1, to the Σ3 (111)[1-10] symmetric tilt boundary of Si (diamond)", "series": ["Guests in place of Si at the Σ3 (111)[1-10] symmetric tilt boundary of Si (diamond), in which the guest or its charge changes", "B in place of Si, at charge -1, at the grain boundaries of Si (diamond), in which the boundary changes"], "method": "Plane-wave PAW r²SCAN, at a cutoff of 300 eV, with no spin–orbit coupling, zero-point energy or entropy. The periodic cell has 180 sites and one guest for every 1.16 nm² of the boundary, 11.5 Å from its images. Its size is fixed, and its second boundary is 15.7 Å away. The learned potential PET-MAD proposed forms at the boundary from 16 starts, and another from 20 more. r²SCAN relaxed 2 of those forms, mostly the likeliest to be lowest, and then 6 distortions of its lowest. The perfect crystal, in a cell of 216 sites, was searched likewise. Throughout, the perfect crystal included, the guest replaces one Si atom. It may prefer another sort of site, which isn't compared here. A guest beside a vacancy wasn't tried, and a large one may lie lower there. Relaxations ran to 0.015 eV/Å, looser than the program's default, on 4 k-points with a Gaussian smearing of 0.01 eV. Each energy is a single point, with a search for lower electronic states, extrapolated to no smearing. The other cells' meshes are about as dense. The other methods are such single points on r²SCAN's lowest structures, scaled to their own volume of Si: HSE06 (300 eV, lengths × 0.999), DD-PBE0 (300 eV, lengths × 1.0024) and PBEsol (300 eV, lengths × 0.9978). DD-PBE0 is the dielectric-dependent hybrid, with 8.5% of exact exchange, from r²SCAN's ε∞ of the crystal. The hybrids' search is the program's lighter one, without its test of stability. The cell's charge is fixed, on a uniform background. No energy or level is corrected for its images, whose effect only partly cancels between sites, and the boundary has no space charge of its own. Levels are one-electron energies, averaged over the k-points and counted from the perfect crystal's valence edge in the same method. Up to four near the gap are listed, if they lie in it or have a fifth of their weight near the guest. Neighbours are an element's atoms up to 1.25 times as far as its nearest. A segregation energy is a form's energy less that of the guest's lowest form in the perfect crystal, so a negative one means that the boundary binds it. For that, the perfect crystal's form was copied to places in the middle of a grain of the same cell and relaxed there, and their mean is the zero. The other methods take one copy, and are corrected by how far that lies from the mean in r²SCAN. Whether the guest would dissolve or precipitate isn't tested.", "known_errors": "In our tests on 11 cases in semiconductors, twice the area moved the lowest segregation energy by 0.02 eV on average (5% of the mean size, and at most 0.15 eV). Harder searches on other potentials found a form over 0.05 eV lower, in the bulk or at the boundary, in none of 20 random cases.", "lab_check": "Too few measurements could be compared to pass or fail our segregation energies in semiconductors. The mean error of r²SCAN was 0.62 eV for 3 enthalpies in polycrystalline Si (52% of their size, with all of ours too weakly bound). The median of three of our higher-energy boundaries stood for a polycrystal.", "clean_boundary": {"method": "r²SCAN", "crystal": "diamond", "sigma": 3, "disorientation_deg": 60.0, "energy_J_m2": 0.018, "excess_volume_A": 0.02, "roomiest_hole_radius_A": 2.52, "roomiest_hole_radius_in_the_bulk_A": 2.36, "repeat_in_coincidence_cells": 1, "found_by": "A search of 1,403 trials on interatomic potentials, ranked by the learned PET-MAD, varied the grains' slide, the boundary's number of atoms and its repeat, at the crystal's composition. r²SCAN relaxed the lowest candidates, and this is the lowest of those that ended soundly, or the simplest that ties with it."}, "gap_of_the_perfect_crystal_eV": {"r²SCAN": 0.77, "HSE06": 1.13, "DD-PBE0": 0.99, "PBEsol": 0.47}, "in_the_perfect_crystal": [{"form": "in place of Si", "r²SCAN": {"site_without_the_guest": {"neighbours": "4 Si at a mean 2.36 Å", "Voronoi_volume_A3": 20.2}, "guest_to_neighbours_A": {"Si": [2.08, 2.08, 2.08, 2.08]}, "guest_Voronoi_volume_A3": 14.9, "largest_move_of_the_host_A": 0.27, "guest_Bader_charge_e": -1.43, "levels": []}}], "in_a_grains_middle": [{"form": "in place of Si", "r²SCAN": {"site_without_the_guest": {"neighbours": "4 Si at a mean 2.36 Å", "Voronoi_volume_A3": 20.2}, "guest_to_neighbours_A": {"Si": [2.08, 2.1, 2.1, 2.1]}, "guest_Voronoi_volume_A3": 15.0, "largest_move_of_the_host_A": 0.28, "guest_Bader_charge_e": -1.3, "levels": [], "copies_from_their_mean_eV": [0.0, 0.0, 0.0, 0.0, 0.0, 0.0]}, "HSE06": {"levels": []}}], "at_the_boundary": [{"form": "in place of Si, 2.0 Å from the plane (the tightest site)", "such_places_per_nm2": 15.58, "r²SCAN": {"site_without_the_guest": {"neighbours": "4 Si at a mean 2.36 Å", "Voronoi_volume_A3": 20.0}, "guest_to_neighbours_A": {"Si": [2.08, 2.1, 2.1, 2.1]}, "guest_Voronoi_volume_A3": 14.9, "largest_move_of_the_host_A": 0.28, "guest_Bader_charge_e": -1.3, "levels": [], "segregation_energy_eV": 0.02}, "HSE06": {"levels": []}}, {"form": "in place of Si, 1.2 Å from the plane (the roomiest site)", "such_places_per_nm2": 15.58, "r²SCAN": {"site_without_the_guest": {"neighbours": "4 Si at a mean 2.37 Å", "Voronoi_volume_A3": 20.5}, "guest_to_neighbours_A": {"Si": [2.09, 2.09, 2.1, 2.11]}, "guest_Voronoi_volume_A3": 15.2, "largest_move_of_the_host_A": 0.28, "guest_Bader_charge_e": -1.25, "levels": [], "segregation_energy_eV": 0.05}}], "lowest_form": {"segregation_energy_eV": {"r²SCAN": 0.02, "HSE06": 0.01, "DD-PBE0": 0.01, "PBEsol": 0.01}, "agreement": "In r²SCAN, HSE06, DD-PBE0 and PBEsol the value is within 0.05 eV of zero."}, "structure": {"about": "The lowest form at the boundary, relaxed in r²SCAN, in Å, from the guest outwards. The boundary is normal to z.", "cell": [[11.549, 0.0, 0.0], [5.774, 10.002, 0.0], [0.0, 0.0, 31.471]], "atoms": "B 0.00 0.00 0.00; Si 0.00 0.00 -2.08; Si 0.00 1.98 0.69; Si -1.72 -0.99 0.69; Si 1.72 -0.99 0.69; Si 0.00 -2.17 -3.07; Si -1.88 1.08 -3.07; Si 1.88 1.08 -3.07; Si 0.00 2.19 3.09; Si -1.90 -1.10 3.09; Si 1.90 -1.10 3.09; Si -1.88 3.29 0.01; Si -3.80 -0.02 0.01; Si 1.88 3.29 0.01; Si -1.91 -3.28 0.01; Si 3.80 -0.02 0.01; Si 1.91 -3.28 0.01; Si 0.00 0.00 3.95; Si -1.92 -3.33 -2.34; Si -3.84 0.01 -2.34; Si -1.93 3.32 -2.34; Si 1.92 -3.33 -2.34; Si 1.93 3.32 -2.34; Si 3.84 0.01 -2.34; Si -3.84 2.22 0.76; Si 3.85 2.22 0.76; Si 0.00 -4.44 0.76; Si -3.84 -2.22 -3.12; Si 0.00 4.44 -3.12; Si 3.84 -2.22 -3.12; Si -3.85 2.22 3.14; Si 0.00 -4.45 3.14; Si 3.85 2.22 3.14; Si 3.83 -0.01 3.91; Si -1.91 3.32 3.91; Si 1.91 3.32 3.91; Si 1.92 -3.32 3.91; Si -3.83 -0.01 3.91; Si -1.92 -3.32 3.91; Si -1.91 1.10 -5.44; Si 0.00 -2.20 -5.44; Si 1.91 1.10 -5.44; Si -5.77 -1.11 0.77; Si -3.84 -4.45 0.77; Si 0.00 0.00 6.30; Si -1.92 -1.11 -6.26; Si 1.92 -1.11 -6.26; Si 0.00 2.22 -6.26; Si 3.85 4.45 -3.13; Si 5.77 1.11 -3.13; Si 5.77 3.33 0.00; Si -5.77 -3.33 0.00; Si -5.77 -1.11 3.15; Si -3.85 -4.45 3.15; Si -3.85 -2.22 -5.48; Si 0.00 4.44 -5.48; Si 3.85 -2.22 -5.48; Si -5.77 -3.33 -2.35; Si 5.77 3.33 -2.36; Si -3.84 0.00 6.27; Si -1.92 3.33 6.27; Si -1.92 -3.33 6.27; Si 1.92 -3.33 6.27; Si 1.92 3.33 6.27; Si 3.84 0.00 6.27; Si -1.93 1.11 7.08; Si 0.00 -2.22 7.08; Si 1.93 1.11 7.08; Si 0.00 -4.43 -6.25; Si -3.84 2.22 -6.25; Si 3.84 2.22 -6.25; Si 5.77 3.33 3.93; Si -5.77 -3.33 3.93; Si 5.78 1.11 -5.48; Si 3.85 4.45 -5.48; Si -3.85 -2.22 7.07; Si 0.00 4.44 7.07; Si 3.85 -2.22 7.07; Si -3.85 -4.44 -6.27; Si -5.77 -1.11 -6.27; Si -1.92 -1.11 -8.62; Si 1.92 -1.11 -8.62; Si 0.00 2.22 -8.62; Si -7.70 -4.45 0.77; Si 5.77 3.33 6.28; Si -5.77 -3.33 6.29; Si 3.85 4.45 7.06; Si 5.77 1.11 7.06; Si 0.00 0.00 -9.42; Si 7.70 4.45 -3.13; Si -7.70 -4.45 3.15; Si 0.00 -4.44 -8.61; Si -3.84 2.22 -8.61; Si 3.84 2.22 -8.61; Si -1.93 1.11 9.44; Si 0.00 -2.22 9.44; Si 1.93 1.11 9.44; Si -1.92 -3.33 -9.41; Si -3.85 0.00 -9.41; Si 1.92 -3.33 -9.41; Si -1.92 3.33 -9.41; Si 3.85 0.00 -9.41; Si 1.92 3.33 -9.41; Si -3.85 -2.22 9.43; Si 3.85 -2.22 9.43; Si 0.00 4.44 9.43; Si -3.85 -4.44 -8.63; Si -5.77 -1.11 -8.63; Si 7.70 4.45 -5.48; Si -1.92 -1.11 10.22; Si 0.00 2.22 10.22; Si 1.93 -1.11 10.22; Si -7.70 -4.44 -6.27; Si 3.85 4.45 9.42; Si 5.78 1.11 9.42; Si -3.85 2.22 10.22; Si 0.00 -4.45 10.22; Si 3.85 2.22 10.22; Si 7.70 4.45 7.06; Si 5.78 3.33 -9.39; Si -5.77 -3.33 -9.42; Si 0.00 0.00 -11.77; Si -5.77 -1.11 10.22; Si -3.85 -4.45 10.22; Si -1.92 -3.33 -11.77; Si -3.85 0.00 -11.77; Si 1.93 -3.33 -11.77; Si -1.92 3.33 -11.77; Si 3.85 0.00 -11.77; Si 1.93 3.33 -11.77; Si -7.70 -4.44 -8.63; Si -1.92 1.11 -12.57; Si 0.00 -2.22 -12.57; Si 1.93 1.11 -12.57; Si -1.92 -1.11 12.58; Si 0.00 2.22 12.58; Si 1.93 -1.11 12.58; Si 7.70 4.45 9.42; Si -3.85 -2.22 -12.57; Si 3.85 -2.22 -12.57; Si 0.00 4.45 -12.57; Si 0.00 -4.45 12.58; Si -3.85 2.22 12.58; Si 3.85 2.22 12.58; Si 0.00 0.00 13.37; Si 5.78 3.33 -11.76; Si -5.77 -3.33 -11.78; Si -7.70 -4.45 10.22; Si 5.78 1.11 -12.56; Si 3.85 4.45 -12.56; Si -5.77 -1.11 12.58; Si -3.85 -4.45 12.58; Si -1.92 -3.33 13.37; Si -3.85 0.00 13.37; Si 1.93 -3.33 13.37; Si -1.93 3.33 13.37; Si 3.85 0.00 13.37; Si 1.93 3.33 13.37; Si -5.77 -3.33 13.37; Si 5.78 3.33 13.38; Si -1.92 1.11 -14.95; Si 0.00 -2.22 -14.95; Si 1.93 1.11 -14.95; Si 7.70 4.45 -12.56; Si -7.70 -4.45 12.58; Si -3.85 -2.22 -14.95; Si 3.85 -2.22 -14.95; Si 0.00 4.45 -14.95; Si 0.00 0.00 15.73; Si 5.78 1.11 -14.94; Si 3.85 4.45 -14.94; Si -1.92 -3.33 15.73; Si -3.85 0.00 15.73; Si -1.92 3.33 15.73; Si 1.93 -3.33 15.73; Si 1.93 3.33 15.73; Si 3.85 0.00 15.73; Si -5.77 -3.33 15.73; Si 5.78 3.33 15.73; Si 7.70 4.45 -14.94"}, "run_times": ["relaxations with the learned potential PET-MAD, which propose the guest's sites, 2 runs (180 to 216 atoms): 61 to 62 s each on 16 vCPUs (AMD EPYC, Intel Xeon).", "r²SCAN relaxation, 21 runs (180 to 216 atoms): 51 to 423 s each on 8 vCPUs (AMD EPYC, AMD EPYC 9755, Intel Xeon).", "drawing starts for a learned potential, 2 runs (180 to 216 atoms): 3 s each on 4 vCPUs (AMD EPYC, Intel Xeon).", "relaxations with a learned potential, and not DFT, 2 runs (180 to 216 atoms): 2 to 3 s each on one shared H100.", "r²SCAN single point, with a search for lower electronic states, in the DFT code, 11 runs (180 to 216 atoms): 212 to 946 s each on 8 vCPUs (AMD EPYC, Intel Xeon).", "r²SCAN band edges of the perfect crystal (2 atoms): 3 s on 16 vCPUs (AMD EPYC).", "HSE06 stresses of the perfect crystal, for its lattice, in the DFT code (2 atoms): 7 s on 16 vCPUs (AMD EPYC).", "HSE06 single point, with a search for lower electronic states, in the DFT code, 3 runs (180 atoms): 21 to 22 s each on one H100.", "HSE06 band edges of the perfect crystal (2 atoms): 5 s on 16 vCPUs (AMD EPYC).", "r²SCAN electronic permittivity of the perfect crystal (2 atoms): 3 s on 16 vCPUs (AMD EPYC).", "DD-PBE0 stresses of the perfect crystal, for its lattice, in the DFT code (2 atoms): 12 s on 16 vCPUs (AMD EPYC).", "DD-PBE0 single point, with a search for lower electronic states, in the DFT code, 3 runs (180 atoms): 21 to 24 s each on one H100.", "DD-PBE0 band edges of the perfect crystal (2 atoms): 5 s on 16 vCPUs (AMD EPYC).", "PBEsol stresses of the perfect crystal, for its lattice, in the DFT code (2 atoms): 3 s on 16 vCPUs (AMD EPYC).", "PBEsol single point, with a search for lower electronic states, in the DFT code, 3 runs (180 atoms): 206 to 1,064 s each on 8 vCPUs (AMD EPYC, Intel Xeon).", "PBEsol band edges of the perfect crystal (2 atoms): 3 s on 16 vCPUs (AMD EPYC)."]}